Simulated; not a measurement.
{"formula": "Zr5FeSb3", "space_group": "P6_3/mcm", "property": "magnetic ground state among collinear orders", "method": {"name": "r²SCAN", "program": "dft", "known_error": "On metals of V to Ni other than oxides and halides in our tests, it told rightly whether a magnet has a net moment or is an antiferromagnet in 82 of 96, made strong magnets' net moments 14% too large on average, and gave moments to 13 of 22 that have no magnetic order. Its competing phases and elements may have used one too. Put on one zero, their energies agreed within 0.13 meV per atom in nine of ten, but about one magnetic run in fifty ended in another state."}, "notes": ["The moments are spins alone, and a site's is that within a sphere whose radius is about 0.4 of its atom's shortest bond.", "A label such as Zr2 counts that element's sites, in the structure's order.", "The values with spin–orbit coupling rest on a further run, with no atom moved and the spins started along c. All the others leave it out.", "r²SCAN puts the magnetic metals Cr, Fe and Co too low in energy beside many of their compounds, so one that has been made can seem unstable, most of all where that element is among its competing phases.", "r²SCAN can give a metal moments that are too large, or that the real one lacks, and can choose the wrong order."], "caution": "Some of these results are doubtful; see the notes after them.", "values": {"magnetic_order": "antiferromagnetic", "kind_of_order_is_decided_in_this_method": true, "net_moment_μB_per_formula_unit": 0.0, "site_moments_μB": {"Zr2": [0.19, -0.19, 0.15, -0.15, 0.0], "Fe": [2.42, -2.42]}, "with_spin_orbit": {"sizes_of_spin_moments_μB": {"Zr": {"from": 0.0, "to": 0.19}, "Fe": 2.41}}, "without_it_on_the_same_k_points": {"sizes_of_spin_moments_μB": {"Zr": {"from": 0.0, "to": 0.19}, "Fe": 2.42}}, "list_of_orders": [{"order": "parallel spins", "energy_meV_per_magnetic_atom": 0}, {"order": "the ground state's order (spins opposed in half of the Fe–Fe pairs at 2.90 Å and 2/3 at 8.64 Å)", "energy_meV_per_magnetic_atom": 5.5}, {"order": "spins opposed in half of the Fe–Fe pairs at 2.90 Å and none at 8.64 Å", "energy_meV_per_magnetic_atom": 7.8}, {"order": "spins opposed in none of the Fe–Fe pairs at 2.90 Å and 1/3 at 8.64 Å", "energy_meV_per_magnetic_atom": 9.8}, {"order": "spins opposed in all of the Fe–Fe pairs at 2.90 Å and 2/3 at 8.64 Å", "energy_meV_per_magnetic_atom": 16.2}]}, "structure": {"cell": {"a": 8.648, "c": 5.8}, "sites": [["Zr", "4d", "1/3", "2/3", 0], ["Zr", "6g", 0.2626, 0, 0.25], ["Fe", "2b", 0, 0, 0], ["Sb", "6g", 0.615, 0, 0.25]], "relaxed_in": "r²SCAN", "starting_structure": "a calculated one from the Materials Project"}, "ground_state": {"method": "r²SCAN", "program": "dft", "energy_above_hull_meV_per_atom": 19}, "notes_on_the_results": {"notes": ["By their coarse meshes of k-points, the list's energies can be several meV off.", "Spins are opposed in half of the Fe–Fe pairs at 2.90 Å. The spins form (101) layers 2.3 Å apart, two up and two down.", "This is the lowest state found from eight collinear starts. The list's distances and energies, per Fe, are from rougher runs with fewer k-points, on the structure relaxed from parallel spins. With the two compared states relaxed and with the full k-points, this state lies 9.6 meV per Fe below parallel spins. The list leaves out further states, from +19.0 up.", "By our own fit to the orders' energies, the couplings compete. So a non-collinear order, which this search leaves out, may be lower.", "In its magnetic order, a distortion shifts atoms by up to 0.08 Å, which is averaged out in the structure that is given."]}}